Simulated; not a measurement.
{"material": "amorphous SiO₂/largely crystalline HfO₂ with an oxide layer of 50% Dy and 50% Gd, at 3.6×10¹⁴ cations/cm²", "family": "thinner and thicker dipole layers between amorphous silica and largely crystalline hafnia", "design": {"dopant": "Dy", "codopant": "Gd", "share": 50, "cations": 4}, "added_cations_1e14_per_cm2": {"Dy": 1.81, "Gd": 1.81}, "method": "Learned potentials made this structure. NEP89 quenched the two films, and PET-MAD relaxed them, and then, with every mass set to 25 u, melted the middle of the stack at 5000 K, held it at 3200 K for 4.5 ps, cooled it to 1400 K in 9 ps and then to 100 K, and relaxed it. r²SCAN in VASP at 420 eV (PAW, Γ point, dipole correction) then relaxed it for up to 12 steps, towards 0.12 eV/Å. Atoms tagged 0 stayed where the potentials put them, and those tagged 2 moved as one body. A threshold shift is the vacuum step of a blank, which is the same stack with a layer of HfO₂, less this stack's. The learned potential is poor for open 4f shells, so it melted Y in place of Dy, and only the DFT relaxation tells the two apart. There Dy is trivalent, with its 4f electrons held in the core, so their levels are left out of the gap. The learned potential is poor for open 4f shells, so it melted Y in place of Gd, and only the DFT relaxation tells the two apart. There Gd is trivalent, with its 4f electrons held in the core, so their levels are left out of the gap. Our DFT code has no PAW file of Eu, Gd or Yb with 4f in the core, so VASP calculated these cells. The undoped ones are our DFT code's. The blank's layer has as many cations as this one. What HSE06 adds to the blank is taken from a blank with eight. No cell was tested for whether bonds still join the silica to the hafnia.", "check_against_measurements": "At this dose the method failed its check. With La, Al and Y, mean shifts from the blank were 0.165 V off, where predicting no shift gives 0.166, though the three came out in the measured order. From the stack with no layer, which wasn't the check's zero, they were 0.05 V off. The measured values were interpolated or scaled from other doses, and the other elements and quantities are unchecked at this one. Measured with Dy alone, in other stacks: about −0.25 V from a 1 nm cap, of which an unknown share reached the interface (Van Elshocht et al., Journal of Vacuum Science and Technology B 27, 209, 2009). Measured with Gd alone, in other stacks: about −0.35 V from a cap of unknown dose, though +0.11 V without the gate's silicon overlayer (Caraveo-Frescas et al., Applied Physics Letters, 2012).", "limits": "There is no silicon channel, gate metal or fixed charge, and the layer was put at the interface by hand. The potentials have no explicit long-range electrostatics. PET-MAD's energies favour large dipoles more than r²SCAN's do, so it probably exaggerates differences between layers. The slab's free faces can set its gap. The melt's height is fixed by an assumed volume for each oxide, which the added thickness mostly repeats.", "note": "This is one small glass. Its step scatters from glass to glass by 0.6 to 1.2 V, depending on the layer, so only the mean of many is a prediction. A state's shares are of its weight inside VASP's PAW spheres, and another division would give other shares.", "caution": "Some of these results are doubtful; see the notes after them.", "zero_of_the_shifts": "The blank only adds HfO₂ to HfO₂, which should shift nothing, yet its vacuum step lies 0.21 ± 0.05 V from that of the stack with no layer, for an unknown cause. So the zero of these shifts is unsure by about that much, and those from the blank were mostly more negative than the measured ones.", "threshold_shift_of_all_cells_V": {"mean": -0.305, "standard_error": 0.072, "cells": 127, "mean_from_the_stack_with_no_layer": -0.09}, "r2SCAN": {"vacuum_step_hafnia_less_silica_eV": -0.359, "slab_gap_eV": 4.137, "highest_filled_state_shares": {"O": 0.91, "Si": 0.0, "Hf": 0.08, "Gd": 0.0, "Dy": 0.0}, "lowest_empty_state_shares": {"O": 0.23, "Si": 0.08, "Hf": 0.45, "Gd": 0.19, "Dy": 0.05}, "threshold_shift_V": -1.523, "largest_force_left_eV_per_angstrom": 0.223, "dopants": {"Dy": {"effective_coordination_number": 5.38, "oxygen_bond_angstrom": 2.269, "share_of_its_oxygens_on_Si": 0.55, "share_of_its_oxygens_on_Hf": 0.73}, "Gd": {"effective_coordination_number": 5.22, "oxygen_bond_angstrom": 2.284, "share_of_its_oxygens_on_Si": 0.73, "share_of_its_oxygens_on_Hf": 0.45}}, "Si_O_Si_bridges": 41, "oxygens_on_one_Si": 15, "O_O_bonds": 0}, "structure_from_the_learned_potentials": {"cell_angstrom": [10.5, 10.5, 28.0], "elements": "O O Si O O O O Si O O O Si O O O Si O Si Si O O O O O O O Si O Si Si O O O Si O O Si O Si O Si O O O O Si O O Si O Si O O O O Si O O Si O O Si Si O O Si Si O Si Si O O O Hf O Hf O Hf Hf Hf Hf Hf O O O O O Hf O O O O O O O Hf O Hf O Hf O Hf O O Hf O Hf O Hf O O O Hf O O O O Hf O O O O O Hf O Hf Hf O O O Hf O Hf O O O O Hf O Hf O O O O O O O O Gd O Dy O Gd Dy", "tags": "0111011001111001111101001101100101010000011001100000110001111011000011011112221212222212111212112221222111221211112221221212112112111111222221211111111111", "positions_angstrom": [[8.967, 6.445, 8.429], [0.955, 9.096, 11.53], [1.264, 5.798, 15.275], [4.887, 6.752, 10.034], [9.405, 0.626, 8.315], [8.786, 6.164, 12.864], [9.112, 4.957, 10.52], [9.169, 3.607, 6.56], [5.308, 5.463, 5.601], [5.529, 2.448, 11.246], [0.573, 5.141, 12.263], [7.83, 7.377, 12.257], [4.591, 8.062, 12.317], [7.286, 8.563, 8.193], [1.901, 3.538, 7.842], [0.888, 2.282, 11.123], [7.31, 1.355, 9.73], [2.075, 4.37, 9.196], [8.929, 1.153, 9.787], [2.923, 9.39, 9.911], [4.008, 9.13, 7.682], [3.662, 4.671, 9.347], [6.119, 5.39, 8.034], [0.86, 5.498, 9.102], [5.747, 10.286, 11.312], [7.309, 8.025, 13.724], [3.455, 10.267, 8.677], [8.615, 3.756, 12.852], [2.184, 10.046, 11.179], [6.698, 5.622, 6.482], [3.082, 10.198, 5.52], [9.925, 2.359, 10.373], [2.336, 0.606, 7.853], [9.925, 9.152, 11.061], [7.866, 4.524, 6.135], [1.13, 2.508, 12.709], [9.377, 0.523, 6.688], [7.292, 7.122, 6.126], [1.704, 3.716, 6.239], [3.676, 7.601, 5.386], [1.979, 0.696, 6.258], [0.073, 10.337, 16.087], [6.461, 6.24, 12.063], [3.804, 6.419, 7.566], [4.608, 0.813, 9.2], [1.653, 9.961, 15.593], [3.26, 10.312, 12.333], [8.884, 2.026, 6.236], [8.414, 7.812, 9.103], [9.402, 3.874, 8.145], [4.685, 5.792, 8.757], [0.396, 0.261, 6.111], [1.837, 3.518, 10.566], [10.372, 6.608, 15.114], [2.661, 4.949, 5.676], [9.754, 5.168, 9.05], [0.123, 4.007, 5.878], [1.942, 5.913, 16.721], [4.754, 9.697, 12.458], [2.392, 0.948, 15.58], [7.711, 7.621, 10.584], [7.172, 8.71, 6.559], [9.498, 4.91, 12.093], [1.578, 0.93, 10.629], [8.358, 9.813, 6.19], [4.127, 9.036, 6.065], [3.829, 6.07, 5.983], [2.122, 2.226, 5.682], [4.925, 6.633, 11.649], [5.776, 1.131, 10.355], [5.762, 9.239, 5.893], [9.799, 8.55, 9.552], [4.698, 4.468, 16.629], [8.796, 3.132, 18.072], [0.857, 4.251, 14.79], [3.666, 9.226, 21.079], [0.164, 5.344, 22.559], [1.913, 1.389, 22.183], [4.621, 5.586, 15.029], [7.161, 3.982, 21.089], [5.358, 5.012, 18.511], [1.914, 6.641, 22.187], [8.904, 5.392, 20.608], [7.166, 7.789, 22.614], [8.901, 0.141, 20.596], [0.163, 7.787, 22.61], [6.388, 4.874, 14.473], [0.163, 3.978, 21.085], [8.052, 9.895, 15.772], [5.283, 10.079, 13.925], [7.649, 1.258, 18.144], [5.416, 8.111, 20.798], [7.034, 3.878, 18.942], [1.912, 5.391, 20.604], [2.565, 6.018, 14.27], [2.198, 4.269, 13.039], [7.161, 2.536, 22.612], [7.163, 9.228, 21.079], [8.91, 2.865, 20.796], [8.973, 6.661, 18.546], [8.912, 8.111, 20.795], [0.162, 9.226, 21.081], [7.158, 0.094, 22.554], [0.052, 3.991, 18.948], [6.344, 9.058, 15.206], [0.287, 9.366, 18.897], [8.909, 1.391, 22.182], [5.412, 2.865, 20.798], [1.893, 8.245, 18.464], [5.415, 5.393, 20.606], [3.695, 3.574, 14.378], [8.809, 5.201, 17.281], [3.57, 2.581, 16.207], [8.888, 3.045, 16.03], [3.665, 0.092, 22.552], [1.915, 2.862, 20.793], [0.164, 2.535, 22.605], [9.154, 10.227, 17.73], [5.41, 0.142, 20.594], [3.664, 7.786, 22.61], [1.957, 3.222, 17.076], [1.914, 8.112, 20.795], [6.947, 9.276, 18.97], [5.415, 6.64, 22.192], [9.046, 8.149, 17.335], [5.862, 0.557, 18.507], [5.411, 1.387, 22.182], [9.196, 8.482, 12.342], [3.745, 9.158, 18.993], [0.155, 0.094, 22.552], [5.321, 8.048, 18.123], [5.494, 9.756, 16.959], [1.797, 4.875, 18.437], [10.094, 1.57, 17.838], [0.574, 6.668, 18.732], [1.26, 9.246, 14.233], [7.16, 5.345, 22.57], [8.912, 6.642, 22.191], [3.66, 2.534, 22.612], [3.664, 3.978, 21.086], [1.91, 0.139, 20.599], [3.609, 4.094, 19.038], [3.663, 5.344, 22.561], [6.712, 6.598, 18.45], [9.223, 0.092, 10.969], [4.162, 5.334, 12.322], [3.917, 6.629, 18.417], [2.266, 8.946, 16.681], [6.366, 3.988, 12.46], [5.354, 7.313, 15.935], [0.37, 2.157, 15.873], [4.763, 1.85, 17.537], [9.689, 8.668, 14.647], [8.622, 4.954, 15.055]]}, "structure_after_r2SCAN": {"cell_angstrom": [10.5, 10.5, 28.0], "elements": "O O Si O O O O Si O O O Si O O O Si O Si Si O O O O O O O Si O Si Si O O O Si O O Si O Si O Si O O O O Si O O Si O Si O O O O Si O O Si O O Si Si O O Si Si O Si Si O O O Hf O Hf O Hf Hf Hf Hf Hf O O O O O Hf O O O O O O O Hf O Hf O Hf O Hf O O Hf O Hf O Hf O O O Hf O O O O Hf O O O O O Hf O Hf Hf O O O Hf O Hf O O O O Hf O Hf O O O O O O O O Gd O Dy O Gd Dy", "tags": "0111011001111001111101001101100101010000011001100000110001111011000011011112221212222212111212112221222111221211112221221212112112111111222221211111111111", "positions_angstrom": [[8.967, 6.445, 8.429], [0.927, 9.072, 11.496], [1.085, 5.543, 15.261], [4.794, 6.745, 10.047], [9.405, 0.626, 8.315], [8.639, 6.072, 12.815], [9.092, 4.932, 10.506], [9.169, 3.607, 6.56], [5.308, 5.463, 5.601], [5.45, 2.438, 11.201], [0.542, 5.13, 12.261], [7.742, 7.327, 12.197], [4.492, 8.073, 12.307], [7.286, 8.563, 8.193], [1.901, 3.538, 7.842], [0.831, 2.23, 11.05], [7.28, 1.318, 9.741], [2.072, 4.363, 9.202], [8.894, 1.115, 9.784], [2.923, 9.376, 9.899], [4.008, 9.13, 7.682], [3.663, 4.653, 9.334], [6.119, 5.39, 8.034], [0.86, 5.498, 9.102], [5.702, 10.276, 11.329], [7.182, 7.995, 13.633], [3.455, 10.267, 8.677], [8.673, 3.652, 12.806], [2.14, 10.032, 11.142], [6.698, 5.622, 6.482], [3.082, 10.198, 5.52], [9.875, 2.336, 10.317], [2.336, 0.606, 7.853], [9.89, 9.124, 11.08], [7.866, 4.524, 6.135], [1.017, 2.391, 12.639], [9.377, 0.523, 6.688], [7.292, 7.122, 6.126], [1.704, 3.716, 6.239], [3.676, 7.601, 5.386], [1.979, 0.696, 6.258], [-0.12, 10.019, 16.044], [6.361, 6.241, 12.009], [3.804, 6.419, 7.566], [4.608, 0.813, 9.2], [1.451, 9.648, 15.504], [3.194, 10.339, 12.31], [8.884, 2.026, 6.236], [8.414, 7.812, 9.103], [9.402, 3.874, 8.145], [4.685, 5.792, 8.757], [0.396, 0.261, 6.111], [1.798, 3.482, 10.546], [10.177, 6.3, 15.059], [2.661, 4.949, 5.676], [9.754, 5.168, 9.05], [0.123, 4.007, 5.878], [1.604, 5.724, 16.772], [4.679, 9.704, 12.458], [2.202, 0.631, 15.507], [7.655, 7.576, 10.534], [7.172, 8.71, 6.559], [9.484, 4.878, 12.086], [1.529, 0.892, 10.535], [8.358, 9.813, 6.19], [4.127, 9.036, 6.065], [3.829, 6.07, 5.983], [2.122, 2.226, 5.682], [4.814, 6.628, 11.67], [5.746, 1.108, 10.361], [5.762, 9.239, 5.893], [9.778, 8.561, 9.551], [4.456, 4.185, 16.437], [8.493, 2.759, 17.962], [0.713, 4.005, 14.739], [3.351, 8.77, 20.887], [-0.151, 4.889, 22.367], [1.598, 0.933, 21.99], [4.513, 5.327, 14.856], [6.846, 3.526, 20.897], [5.066, 4.629, 18.349], [1.599, 6.186, 21.995], [8.589, 4.936, 20.415], [6.851, 7.334, 22.422], [8.586, -0.315, 20.404], [-0.152, 7.331, 22.417], [6.31, 4.617, 14.367], [-0.152, 3.523, 20.892], [7.799, 9.699, 15.812], [5.186, 10.054, 13.94], [7.358, 0.91, 18.062], [5.101, 7.655, 20.606], [6.716, 3.476, 18.779], [1.598, 4.935, 20.411], [2.436, 5.774, 14.342], [2.078, 4.097, 13.026], [6.846, 2.081, 22.419], [6.848, 8.772, 20.887], [8.595, 2.409, 20.603], [8.661, 6.354, 18.422], [8.598, 7.656, 20.603], [-0.153, 8.771, 20.888], [6.843, -0.361, 22.361], [-0.221, 3.536, 18.786], [6.141, 8.882, 15.168], [-0.027, 8.891, 18.73], [8.594, 0.935, 21.989], [5.097, 2.409, 20.605], [1.592, 7.743, 18.266], [5.1, 4.938, 20.413], [3.535, 3.305, 14.224], [8.525, 4.832, 17.227], [3.378, 2.303, 16.036], [8.687, 2.705, 15.928], [3.35, -0.364, 22.36], [1.6, 2.406, 20.6], [-0.151, 2.079, 22.412], [8.862, 9.873, 17.694], [5.096, -0.314, 20.401], [3.349, 7.33, 22.417], [1.753, 2.92, 16.915], [1.599, 7.656, 20.603], [6.683, 8.908, 18.79], [5.1, 6.185, 22.0], [8.765, 7.762, 17.098], [5.573, 0.223, 18.369], [5.096, 0.932, 21.99], [9.137, 8.386, 12.298], [3.399, 8.696, 18.829], [-0.16, -0.362, 22.36], [5.03, 7.67, 17.969], [5.169, 9.433, 16.864], [1.487, 4.457, 18.331], [9.788, 1.191, 17.765], [0.187, 6.24, 18.696], [1.029, 8.992, 14.12], [6.845, 4.889, 22.377], [8.597, 6.186, 21.999], [3.345, 2.078, 22.419], [3.349, 3.522, 20.894], [1.596, -0.317, 20.407], [3.325, 3.699, 18.864], [3.348, 4.888, 22.369], [6.408, 6.225, 18.307], [9.19, 0.07, 10.984], [4.085, 5.346, 12.41], [3.675, 6.234, 18.243], [2.008, 8.56, 16.55], [6.474, 3.967, 12.291], [5.191, 7.046, 15.766], [0.157, 1.799, 15.862], [4.579, 1.551, 17.336], [9.46, 8.367, 14.677], [8.507, 4.648, 15.038]]}, "notes_on_the_results": {"known_limit": "Where our DFT code holds a lanthanide's 4f shell in the core, it uses pslibrary's PAW files with an added f projector. That projector was set by agreement with VASP, so a repeat in VASP isn't wholly independent. "}, "run_times": ["melt and quench of 2 cells with the learned potential PET-MAD, 64 runs (154 atoms): 1,922 to 4,210 s each on 4 vCPUs (AMD EPYC, Intel Xeon).", "r²SCAN relaxation in VASP, 128 runs (154 atoms): 624 to 10,352 s each on 16 vCPUs (AMD EPYC, Intel Xeon).", "HSE06 single point in VASP, 4 runs (154 atoms): 999 to 1,909 s each on 16 vCPUs (AMD EPYC, Intel Xeon)."]}